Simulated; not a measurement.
{"formula": "BaZnF4", "space_group": "Cmc2_1", "property": "relaxed structure and ground state", "method": {"name": "optB86b-vdW", "program": "VASP 6.6.1", "in_general": "The crystal is relaxed with density functional theory in VASP, a plane-wave PAW code, using optB86b-vdW, a nonlocal van der Waals functional, with spin. DFT starts from a learned potential's guess (PET-MAD or PET-OMat) where that lies near the starting structure, and from the starting structure too where the guess goes far. A few collinear magnetic orders are tried wherever a moment survives, and the relaxation keeps the starting symmetry unless such an order lowers it. All this is at 0 K, for perfectly ordered crystals, without zero-point energy, spin–orbit coupling or a Hubbard U. VASP gives the energies, forces and stresses, and our own optimiser moves the atoms and the cell, with the stress corrected for the finite cutoff."}, "values": {"volume_Å3_per_atom": 14.9, "density_g_per_cm3": 5.18, "formation_energy_eV_per_atom": -3.25, "band_gap_eV": 4.71, "least_direct_gap_eV": 4.71, "magnetic_order": "none"}, "structure": {"cell": {"a": 4.239, "b": 14.503, "c": 5.817}, "sites": [["Ba", "4a", 0, 0.1461, 0], ["Zn", "4a", 0, 0.4114, 0.0374], ["F", "4a", 0, 0.0777, 0.5484], ["F", "4a", 0, 0.2999, 0.2417], ["F", "4a", 0, 0.3303, 0.7644], ["F", "4a", 0, 0.4702, 0.3668]], "relaxed_in": "optB86b-vdW", "starting_structure": "a measured one from the Crystallography Open Database", "before_relaxation": {"space_group": "Cmc2_1", "cell": {"a": 4.204, "b": 14.573, "c": 5.848}, "sites": [["Ba", "4a", 0, 0.1474, 0], ["Zn", "4a", 0, 0.413, 0.037], ["F", "4a", 0, 0.0807, 0.5455], ["F", "4a", 0, 0.3022, 0.2374], ["F", "4a", 0, 0.3336, 0.7662], ["F", "4a", 0, 0.4712, 0.3626]]}}, "measured": ["Measured at 290 K: a = 4.204 Å, b = 14.573 Å and c = 5.848 Å (Posse et al., Acta Crystallographica B, 2009; COD 2104455). The relaxed volume is 0.2% smaller. In the measured cell, the relaxed fractional coordinates put every atom within 0.06 Å of its measured place."], "notes_on_the_results": {"notes": ["Relaxed BaZnF₄: space group Cmc2_1, 12 atoms in the primitive cell, 14.90 Å³ per atom, 5.18 g/cm³", "Neighbours: Ba has 11 F at 2.64 to 3.34 Å [2 more F at 3.94 Å]. Zn has 6 F at 1.98 to 2.13 Å [ZnF₆ octahedron, angles 78 to 96°]. F1 has 2 Zn at 2.13 Å (171° apart) and 3 Ba (1 at 2.81, 1 at 3.26 and 1 at 3.34 Å). F2 has 1 Zn at 2.01 Å and 3 Ba (1 at 2.64 and 2 at 2.71 Å). F3 has 1 Zn at 1.98 Å and 3 Ba (2 at 2.64 and 1 at 3.00 Å). F4 has 2 Zn at 1.98 and 2.10 Å (144° apart) and 2 Ba at 2.82 Å. The shortest Ba–Zn distance is 3.53 Å and Zn–Zn 3.88 Å.", "Formation energy: −3.250 eV per atom, from bcc Ba (space group Im-3m), hcp Zn (space group P6_3/mmc) and F₂ molecules.", "Magnetism: no moments survive from a start with parallel spins.", "Band gap (optB86b-vdW): 4.71 eV, direct, at Γ. The valence bands are as high at a point near k = (0.4, 0, 0), to within 0.01 eV. Here k is in the reciprocal axes of the conventional cell."]}, "run_times": {"this_calculation": ["VASP, optB86b-vdW single point, 2 runs (12 atoms): 53 s (36 k-points, spin-polarised, light settings) and 85 s (135 k-points) on 16 vCPUs (AMD EPYC).", "The learned potential PET-OMat, finite-difference Hessian to precondition DFT's relaxation (12 atoms): 10 s on 4 vCPUs (Intel Xeon).", "VASP, optB86b-vdW relaxation (12 atoms, 36 k-points, 3 steps): 1.9 min on 16 vCPUs (Intel Xeon).", "VASP, optB86b-vdW single point with band energies (12 atoms, 48 k-points, bands at 111 k-points): 2.3 min on 16 vCPUs (Intel Xeon).", "Together these used 1.7 vCPU-hours."]}}